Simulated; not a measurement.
{"formula": "Ba2SrO3", "space_group": "Immm", "property": "Seebeck coefficient against doping and temperature", "of": {"carriers": "holes"}, "method": {"name": "Boltzmann equation at a constant relaxation time, on HSE06's bands with spin–orbit coupling, as our own script fitted them to its levels and r²SCAN's", "program": "The DFT code and BoltzTraP2 26.3.1"}, "notes": ["BoltzTraP2 interpolated the bands from 308 k-points that symmetry leaves distinct, and misses further points near the edges by about 1 meV.", "Each mass is that of one parabolic band with as many holes and the same conductivity or Seebeck coefficient.", "While one sign of carrier conducts, the coefficient depends on how the relaxation time changes with energy, and not on its length. The second set of values has scattering in proportion to the density of states, which in doped crystals missed measurements by more, nearly always falling short, and sometimes had the wrong sign.", "Doping only moves the Fermi level in the static crystal's bands, which is crude at 10²¹ per cm³. Phonon drag and polarons are left out, and whether the crystal can be so doped or so heated isn't calculated.", "The remaining notes are on the crystal's structure and ground state.", "The gap in r²SCAN is typically 20 to 30% too narrow, by our tests."], "caution": "Some of these results are doubtful; see the notes after them.", "structure": {"cell": {"a": 3.813, "b": 5.417, "c": 11.556}, "sites": [["Ba", "4i", 0, 0, 0.3346], ["Sr", "2a", 0, 0, 0], ["O", "2d", 0.5, 0, 0.5], ["O", "4j", 0.5, 0, 0.154]], "relaxed_in": "r²SCAN", "starting_structure": "a calculated one from the Alexandria database"}, "values": {"net_doping_per_cm3": [1e+18, 1e+19, 1e+20, 1e+21], "seebeck_coefficient_microvolt_per_K": {"300 K": [691, 493, 300, 116], "600 K": [757, 559, 361, 163], "900 K": [796, 598, 400, 204]}, "seebeck_coefficient_with_scattering_by_density_of_states_microvolt_per_K": {"300 K": [602, 405, 226, 117], "600 K": [726, 528, 332, 148], "900 K": [762, 564, 366, 169]}, "seebeck_coefficient_by_axis_microvolt_per_K": {"a": {"300 K": [638, 441, 250, 83], "600 K": [783, 586, 392, 238], "900 K": [912, 714, 518, 337]}, "b": {"300 K": [694, 496, 302, 117], "600 K": [756, 558, 359, 160], "900 K": [788, 590, 392, 193]}, "c": {"300 K": [638, 440, 252, 94], "600 K": [796, 599, 405, 249], "900 K": [921, 724, 527, 344]}}, "conductivity_over_relaxation_time_1e18_per_ohm_m_s": {"300 K": [0.027, 0.27, 2.7, 26], "600 K": [0.025, 0.25, 2.5, 24], "900 K": [0.022, 0.22, 2.2, 20]}, "conductivity_over_relaxation_time_by_axis_1e18_per_ohm_m_s": {"a": {"300 K": [0.0026, 0.025, 0.24, 1.6], "600 K": [0.0019, 0.019, 0.19, 1.7], "900 K": [0.0023, 0.023, 0.24, 2.5]}, "b": {"300 K": [0.077, 0.77, 7.7, 75], "600 K": [0.071, 0.71, 7.1, 68], "900 K": [0.061, 0.61, 6.1, 57]}, "c": {"300 K": [0.0016, 0.016, 0.15, 1.0], "600 K": [0.0013, 0.013, 0.13, 1.2], "900 K": [0.0017, 0.017, 0.17, 1.8]}}, "fermi_level_below_the_valence_band_top_eV": {"300 K": [-0.13, -0.07, -0.01, 0.08], "600 K": [-0.33, -0.21, -0.09, 0.06], "900 K": [-0.54, -0.36, -0.18, 0.01]}, "conductivity_mass_in_electron_masses": {"300 K": [1.0, 1.0, 1.0, 1.1], "600 K": [1.1, 1.1, 1.1, 1.2], "900 K": [1.3, 1.3, 1.3, 1.4]}, "seebeck_mass_in_electron_masses": {"300 K": [4.6, 4.6, 4.7, 4.3], "600 K": [3.9, 3.9, 3.8, 3.5], "900 K": [3.5, 3.5, 3.5, 3.3]}, "highest_power_factor_over_relaxation_time_1e10_W_per_m_K2_s": {"300 K": 39, "600 K": 64, "900 K": 85}, "doping_at_that_power_factor_per_cm3": {"300 K": 6e+20, "600 K": 8e+20, "900 K": 1e+21}, "seebeck_coefficient_at_that_power_factor_microvolt_per_K": {"300 K": 162, "600 K": 180, "900 K": 204}, "gap_of_these_bands_eV": 3.51}, "ground_state": {"method": "r²SCAN", "program": "dft", "energy_above_hull_meV_per_atom": 21, "magnetic_order": "none"}, "notes_on_the_results": {"notes": ["The bands are r²SCAN's, corrected by a fit to HSE06's own levels at 63 k-points. Near the edges the fit misses a point that is left out of it by about 2 meV, on average.", "The bands have a gap of 3.51 eV, against a gap of 2.55 eV in r²SCAN with spin–orbit coupling.", "Within 0.3 eV of their top, the valence bands have maxima at the zone-boundary point k = (0, 0, 1) (one valley), at a point near k = (0.36, 0, 0.99) (2 valleys, 0.20 eV lower), at the zone-boundary point k = (0.5, 0, 0.5) (2 valleys, 0.23 eV lower) and at the zone-boundary point k = (0, 0, 1) (one valley, 0.23 eV lower). Here k is in the reciprocal axes of the conventional cell. Valleys with a barrier of under 15 meV between them count as one.", "The values without an axis are for grains of all orientations side by side. It can conduct under 5% as well along a and along c as it does at best, so the coefficient there is of little use.", "The highest power factor is sought among the dopings of 10¹⁷ to 10²¹ per cm³ that give the coefficient the carriers' own sign, and leave the Fermi level within 0.5 eV of the gap. At 900 K it is still rising at one of those limits."], "on_the_method": {"known_error": "In our only tests with gaps over 1 eV in r²SCAN, on three oxides and TiCoSb, whose gaps reach 2.2 eV, it fell short of all 14 measured coefficients, typically by a third."}}, "run_times": {"this_property": ["r²SCAN+SOC single point with band energies, 3 runs (6 atoms, 72 k-points): from 11 s (bands at 93 k-points) to 16 s (bands at 65 k-points) on 16 vCPUs (AMD EPYC), summing to 42 s.", "r²SCAN+SOC single point with band energies, 3 runs (6 atoms, 72 k-points): from 15 s (bands at 15 k-points) to 18 s (bands at 28 k-points) on 4 vCPUs (AMD EPYC), summing to 49 s.", "Gaussian-process model of a hybrid's correction to the bands, 3 runs: 1 to 2 s each on 4 vCPUs (AMD EPYC), summing to 5 s.", "HSE06+SOC single point with band energies, 2 runs (6 atoms, 48 k-points, light settings): 51 s (bands at 20 k-points) and 57 s (bands at 28 k-points) on 16 vCPUs (AMD EPYC).", "BoltzTraP2, band interpolation and Boltzmann transport (6 atoms, 9 bands, 308 irreducible k-points): 6 s on 4 vCPUs (AMD EPYC).", "BoltzTraP2, band interpolation and search for valleys (6 atoms, 9 bands, 308 irreducible k-points): 3 s on 4 vCPUs (AMD EPYC).", "Together these used 44 vCPU-minutes."]}}